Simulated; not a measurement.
{"material": "HfO2 with Si on 6.25% of the cation sites, as a (111) film at +1% biaxial strain", "wanted": "its permittivity, stiffness and piezoelectric constants", "series": ["Fluorite oxides with 2 Si on cation sites, in a cell of 32 formula units, as a (111) film at +1% strain: the host changes", "HfO2 with 2 Si on cation sites, in a cell of 32 formula units, as a (111) film: the strain changes", "HfO2 with 2 X on cation sites, in a cell of 32 formula units, as a (111) film at +1% strain: the element X changes"], "method": "Plane-wave PAW DFT in our DFT code, at 0 K, in a neutral periodic cell of 32 formula units, Hf30Si2O64, with a smooth cutoff centred at 570 eV (510 in HSE06). Structures were searched with the learned potential PET-MAD, and relaxed on the forces of r²SCAN+rVV10. The cations are in one fixed quasi-random arrangement. The search for the tetragonal phase leans against forms in which Hf and Zr lose their eighth bond, so such a form can lie lower. The film is a bulk cell with no surfaces, whose plane is held at this strain from the same composition's stress-free polar phase (positive is tensile). It can stretch and shear out of that plane. The other phases are clamped to that plane, each in the lowest of the orientations that fit it best. One that wasn't found may last in an orientation that fits less well. Values in r²SCAN, PBEsol and LDA are each relaxed again in that functional, on its own lattice. Gaps are between the last filled and the first empty level on four k-points that include Γ, after a search for lower electronic states, and HSE06's are on the r²SCAN+rVV10 structures. Optical permittivities and Born charges are by perturbation theory, on k-points that our DFT code refines. The ions' harmonic response, the stiffness and the Berry phases are by finite differences on the k-point (¼, ¼, ¼).", "definitions": "Permittivities are relative and at fixed strain, stiffnesses are at fixed field, and piezoelectric constants are the proper ones. All are those of one domain, with no part from moving walls, hopping defects or a change of phase. Axes 1, 2 and 3 are x, y and z, which lie along or near each cell's a, b and c. In the polar phase a is the long axis, and c points along the polarisation as counted from the fluorite structure. The tetragonal phase has a cell like the fluorite's, and its fourfold axis is that of its largest shift, which is usually a. d33f is along the normal of the film, with the plane across it clamped. A mean is a third of the trace. Stiffnesses are the slopes of the stress in the strained state, and C13 is that of σ3. The effective polar frequency is that at which one vibration with all the Born charges' strength would give the ions' part of the permittivity. The shifts are means along axis 3, for a field or a strain along it, and linearity is tested only there. Coordinations are Hoppe's effective ones.", "known_errors": ["Mean errors of r²SCAN+rVV10 against measurements at room temperature, with marks that were set beforehand: monoclinic and polar fluorites' static permittivity, 17% on 4 values (mark 25%); bulk yttria-stabilised zirconia's static permittivity, 21% on 4 values (mark 20%) and 44% on 1 change with doping, which misses; doped tetragonal and cubic films' static permittivity, 41% on 6 values (mark 25%), which misses; yttria-stabilised zirconia's optical permittivity, 9% on 1 value (mark 10%).", "For HfO2 and its alloys alone, the sizes were off by these amounts: static permittivity −31 to +145% (8 values).", "For ZrO2 and its alloys alone, the sizes were off by these amounts: static permittivity −11 to +27% (6 values); optical permittivity +9% (1 value).", "Laboratories differ by up to about half on these permittivities. Stiffnesses, piezoelectric constants, strained films and uncompensated vacancies weren't checked against measurements.", "Against denser k-meshes, in one or two doped cells, the semilocal permittivities, stiffnesses and e33 moved by 0.2% at most, and the shears' e by under 2%, but the one k-point splits tetragonal HfO2's two equal principal values by up to 6%.", "In 16 polar cells VASP, along our DFT code's patterns of shifts, differed on average by 2.9% in the ions' part of ε33, 3.7% in e33 and 0.6% in C33.", "In 3 doped hafnias, the standard deviation between two or three quasi-random arrangements was 0 to 2% in the monoclinic phase's mean static permittivity, 1 to 5% in the polar one's, 18 to 39% in the tetragonal one's and 7 to 43% in e33.", "In 5 doped zirconias, the standard deviation between two or three quasi-random arrangements was 0 to 1% in the monoclinic phase's mean static permittivity, 1 to 10% in the polar one's, 2 to 7% in the tetragonal one's and 3 to 32% in e33."], "doubts": ["Some of these results are doubtful; see the notes after them."], "phases": {"polar orthorhombic (Pca2₁)": {"mean_static_permittivity": {"r²SCAN+rVV10": 24.6, "r²SCAN": 26.2, "PBEsol": 26.4, "LDA": 24.5}, "static_permittivity_normal_to_the_film": {"r²SCAN+rVV10": 24.3, "r²SCAN": 24.8, "PBEsol": 26.8, "LDA": 25.3}, "static_permittivity_11_22_33": {"r²SCAN+rVV10": [18.8, 27.5, 27.6], "r²SCAN": [19.1, 29.0, 30.5], "PBEsol": [20.3, 30.2, 28.8], "LDA": [19.4, 27.2, 27.0]}, "mean_optical_permittivity": {"r²SCAN+rVV10": 4.63, "r²SCAN": 4.59, "PBEsol": 5.03, "LDA": 5.06}, "e33_C_per_m2": {"r²SCAN+rVV10": -2.23, "r²SCAN": -2.69, "PBEsol": -2.15, "LDA": -2.01}, "e31_C_per_m2": {"r²SCAN+rVV10": -3.06, "r²SCAN": -4.01, "PBEsol": -2.97, "LDA": -2.4}, "e32_C_per_m2": {"r²SCAN+rVV10": -1.73, "r²SCAN": -2.05, "PBEsol": -1.69, "LDA": -1.69}, "e15_C_per_m2": {"r²SCAN+rVV10": -0.75, "r²SCAN": -0.89, "PBEsol": -0.73, "LDA": -0.5}, "e24_C_per_m2": {"r²SCAN+rVV10": 0.73, "r²SCAN": 0.59, "PBEsol": 0.92, "LDA": 0.84}, "d33f_pm_per_V": {"r²SCAN+rVV10": -1.49, "r²SCAN": -3.63, "PBEsol": 0.28, "LDA": -0.64}, "C11_C22_C33_GPa": {"r²SCAN+rVV10": [249, 375, 369], "r²SCAN": [181, 359, 345], "PBEsol": [246, 355, 355], "LDA": [316, 390, 387]}, "C23_C13_C12_GPa": {"r²SCAN+rVV10": [126, 56, 100], "r²SCAN": [113, 18, 73], "PBEsol": [122, 60, 99], "LDA": [141, 96, 130]}, "C44_C55_C66_GPa": {"r²SCAN+rVV10": [86, 27, 95], "r²SCAN": [85, -23, 87], "PBEsol": [79, 31, 86], "LDA": [87, 51, 102]}, "gap_eV": {"r²SCAN+rVV10": 4.9, "r²SCAN": 4.94, "PBEsol": 4.32, "LDA": 4.25, "HSE06": 6.08}, "lattice_constants_A": {"r²SCAN+rVV10": [5.304, 5.0, 5.022], "r²SCAN": [5.331, 5.014, 5.036], "PBEsol": [5.298, 4.996, 5.019], "LDA": [5.239, 4.956, 4.974]}, "what_explains_them_in_r²SCAN+rVV10": {"angles_deg": [90.9, 90.7, 90.6], "volume_per_cation_site_A3": 33.29, "density_g_per_cm3": 10.032, "by_element": {"Si": {"coordination": 5.2, "bond_A": 1.799, "bader_charge_e": 3.3, "mean_born_charge_e": 4.37, "shift_against_O_pm_per_MV_per_cm": 0.44, "shift_against_O_pm_per_percent_of_strain": 0.46}, "Hf": {"coordination": 6.3, "bond_A": 2.116, "bader_charge_e": 2.73, "mean_born_charge_e": 5.18, "shift_against_O_pm_per_MV_per_cm": 1.0, "shift_against_O_pm_per_percent_of_strain": -1.52}, "O": {"coordination": 3.1, "bond_A": 2.081, "bader_charge_e": -1.38, "mean_born_charge_e": -2.57}}, "mean_stress_in_the_plane_GPa": 2.4, "anions'_mean_polar_shift_A": 0.206, "effective_polar_frequency_per_cm": 282, "ions'_part_of_the_permittivity_33": {"linear": 23.0, "between fields of ±1 MV/cm": 23.0}, "with_the_ions_clamped": {"e33_C_per_m2": 0.49, "C33_GPa": 460}, "ions'_part_of_e33_C_per_m2": {"linear": -2.72, "between strains of ±0.5%": -2.73}}}, "tetragonal (P4₂/nmc)": {"orientation": "It has its fourfold axis at about 55° to the film's normal.", "mean_static_permittivity": {"r²SCAN+rVV10": 33.2, "r²SCAN": 34.6, "PBEsol": 36.1, "LDA": 31.6}, "static_permittivity_normal_to_the_film": {"r²SCAN+rVV10": 44.4, "r²SCAN": 49.1, "PBEsol": 50.2, "LDA": 36.6}, "static_permittivity's_principal_values": {"r²SCAN+rVV10": [20.3, 30.9, 48.4], "r²SCAN": [20.7, 30.5, 52.6], "PBEsol": [21.8, 32.2, 54.1], "LDA": [21.1, 32.2, 41.4]}, "mean_optical_permittivity": {"r²SCAN+rVV10": 4.62, "r²SCAN": 4.59, "PBEsol": 5.01, "LDA": 5.04}, "gap_eV": {"r²SCAN+rVV10": 5.04, "r²SCAN": 5.03, "PBEsol": 4.47, "LDA": 4.47, "HSE06": 6.24}, "lattice_constants_A": {"r²SCAN+rVV10": [5.186, 5.006, 5.091], "r²SCAN": [5.207, 5.015, 5.109], "PBEsol": [5.177, 5.005, 5.092], "LDA": [5.122, 4.968, 5.044]}, "share_of_Hf_and_Zr_with_eight_bonds_of_those_that_vacancies_allow": {"r²SCAN+rVV10": 0.33, "r²SCAN": 0.33, "PBEsol": 0.33, "LDA": 0.4}, "what_explains_them_in_r²SCAN+rVV10": {"angles_deg": [90.1, 91.3, 91.9], "volume_per_cation_site_A3": 33.02, "density_g_per_cm3": 10.113, "by_element": {"Si": {"coordination": 4.0, "bond_A": 1.668, "bader_charge_e": 3.31, "mean_born_charge_e": 3.81, "shift_against_O_pm_per_MV_per_cm": 0.75}, "Hf": {"coordination": 6.4, "bond_A": 2.118, "bader_charge_e": 2.74, "mean_born_charge_e": 5.2, "shift_against_O_pm_per_MV_per_cm": 1.6}, "O": {"coordination": 3.0, "bond_A": 2.059, "bader_charge_e": -1.39, "mean_born_charge_e": -2.55}}, "mean_stress_in_the_plane_GPa": -0.9, "anions'_mean_tetragonal_shift_along_a_b_c_A": [0.33, 0.0, 0.07], "effective_polar_frequency_per_cm": 234, "ions'_part_of_the_permittivity_33": {"linear": 36.1, "between fields of ±1 MV/cm": 36.2}}}, "monoclinic (P2₁/c)": {"orientation": "It has its long axis (when stress-free) at about 55° to the film's normal, its twofold axis at about 55° to the film's normal and the normal within its acute angle.", "mean_static_permittivity": {"r²SCAN+rVV10": 27.4, "r²SCAN": 25.4, "PBEsol": 27.8}, "static_permittivity_normal_to_the_film": {"r²SCAN+rVV10": 23.6, "r²SCAN": 22.2, "PBEsol": 24.2}, "static_permittivity's_principal_values": {"r²SCAN+rVV10": [16.5, 25.1, 40.7], "r²SCAN": [16.9, 24.7, 34.7], "PBEsol": [17.4, 25.9, 40.0]}, "mean_optical_permittivity": {"r²SCAN+rVV10": 4.49, "r²SCAN": 4.46, "PBEsol": 4.87}, "gap_eV": {"r²SCAN+rVV10": 5.06, "r²SCAN": 5.08, "PBEsol": 4.49, "HSE06": 6.23}, "lattice_constants_A": {"r²SCAN+rVV10": [5.034, 5.144, 5.382], "r²SCAN": [5.044, 5.164, 5.416], "PBEsol": [5.032, 5.147, 5.388]}, "no_value": {"LDA": "It relaxed to a structure nearer to the Pbcn phase. It ended 0.34 Å rms from the pure Pbcn phase, with 0 atoms over 0.7 Å from its sites, and 47% of the way to the monoclinic phase."}, "what_explains_them_in_r²SCAN+rVV10": {"angles_deg": [85.5, 89.7, 92.1], "volume_per_cation_site_A3": 34.71, "density_g_per_cm3": 9.621, "by_element": {"Si": {"coordination": 4.0, "bond_A": 1.666, "bader_charge_e": 3.31, "mean_born_charge_e": 3.84, "shift_against_O_pm_per_MV_per_cm": 0.2}, "Hf": {"coordination": 6.1, "bond_A": 2.109, "bader_charge_e": 2.73, "mean_born_charge_e": 5.19, "shift_against_O_pm_per_MV_per_cm": 0.56}, "O": {"coordination": 2.8, "bond_A": 2.055, "bader_charge_e": -1.38, "mean_born_charge_e": -2.55}}, "mean_stress_in_the_plane_GPa": 4.7, "effective_polar_frequency_per_cm": 259, "ions'_part_of_the_permittivity_33": {"linear": 13.3, "between fields of ±1 MV/cm": 13.3}}}}, "changes": {"from": "HfO2 with Si on 6.25% of the cation sites, as a (111) film at 0% biaxial strain", "the polar phase's static permittivity normal to the film": {"r²SCAN+rVV10": 0.6, "r²SCAN": 0.4, "PBEsol": 1.2, "LDA": 0.6, "methods_agree_on_the_sign": "yes"}, "the polar phase's e33, in C/m²": {"r²SCAN+rVV10": -0.21, "r²SCAN": -0.52, "PBEsol": -0.23, "LDA": -0.12, "methods_agree_on_the_sign": "yes"}, "the polar phase's d33 with its plane clamped, in pm/V": {"r²SCAN+rVV10": 1.25, "r²SCAN": 0.91, "PBEsol": 2.05, "LDA": 0.32, "methods_agree_on_the_sign": "yes"}, "the tetragonal phase's static permittivity normal to the film, with its fourfold axis at about 55° to the film's normal": {"r²SCAN+rVV10": -56.2, "r²SCAN": 8.2, "PBEsol": -6.2, "LDA": -12.6, "methods_agree_on_the_sign": "no", "note": "In at least one method the other case's tetragonal cell is far from its pure phase."}, "the monoclinic phase's static permittivity normal to the film, with its long axis (when stress-free) at about 55° to the film's normal, its twofold axis at about 55° to the film's normal and the normal within its acute angle": {"r²SCAN+rVV10": 3.7, "r²SCAN": 2.2, "PBEsol": 3.4, "methods_agree_on_the_sign": "yes", "note": "In at least one method the other case's monoclinic cell is far from its pure phase."}}, "r²SCAN+rVV10_structure_of_the_polar_phase": {"cell_A": [[10.607, -0.075, -0.091], [-0.039, 10.0, -0.091], [-0.039, -0.075, 10.043]], "fractional_positions": {"Si": "0.9695 0.0113 0.9989; 0.7827 0.5053 0.7363", "Hf": "0.9828 0.9885 0.4990; 0.0097 0.7693 0.7645; 0.0188 0.7618 0.2441; 0.9721 0.4915 0.9918; 0.9911 0.4966 0.5037; 0.0121 0.2414 0.7382; 0.0159 0.2545 0.2487; 0.7644 0.9898 0.7556; 0.7719 0.9985 0.2395; 0.7271 0.7376 0.9848; 0.7378 0.7580 0.4983; 0.7719 0.4919 0.2578; 0.7266 0.2647 0.9990; 0.7425 0.2668 0.5138; 0.4898 0.9895 0.9997; 0.4910 0.9893 0.5005; 0.5100 0.7458 0.7431; 0.5211 0.7543 0.2488; 0.4708 0.4849 0.0069; 0.4827 0.4953 0.5011; 0.5159 0.2557 0.7471; 0.5236 0.2591 0.2584; 0.2716 0.9965 0.7519; 0.2759 0.9936 0.2524; 0.2339 0.7567 0.0052; 0.2313 0.7611 0.5052; 0.2570 0.4972 0.7518; 0.2621 0.4884 0.2535; 0.2271 0.2479 0.0009; 0.2396 0.2571 0.4998", "O": "0.8504 0.8526 0.8753; 0.8856 0.8585 0.6242; 0.8621 0.8583 0.3671; 0.9263 0.8963 0.1198; 0.9184 0.5948 0.8148; 0.8133 0.5905 0.5848; 0.9323 0.5979 0.3348; 0.8219 0.6035 0.0889; 0.8172 0.3948 0.8718; 0.8927 0.3738 0.6383; 0.8695 0.3567 0.3805; 0.8853 0.3555 0.1210; 0.9336 0.0896 0.8466; 0.8366 0.1101 0.6004; 0.9330 0.0959 0.3323; 0.8252 0.0945 0.0627; 0.6041 0.8759 0.8700; 0.6407 0.8969 0.6220; 0.6162 0.8939 0.3718; 0.6551 0.8794 0.1192; 0.6824 0.6254 0.8103; 0.5683 0.6640 0.5658; 0.6822 0.6539 0.3257; 0.5654 0.6510 0.0696; 0.5774 0.3619 0.9012; 0.6593 0.4019 0.6570; 0.6193 0.3941 0.3937; 0.6364 0.3948 0.1384; 0.6783 0.1489 0.8297; 0.5788 0.1625 0.5729; 0.6914 0.1604 0.3305; 0.5774 0.1469 0.0901; 0.3525 0.8596 0.8776; 0.3889 0.8597 0.6285; 0.3666 0.8554 0.3791; 0.4042 0.8606 0.1266; 0.4240 0.5932 0.8305; 0.3212 0.5983 0.5811; 0.4328 0.5892 0.3239; 0.3117 0.5916 0.0823; 0.3350 0.3659 0.8816; 0.3913 0.3624 0.6301; 0.3660 0.3583 0.3798; 0.3844 0.3483 0.1316; 0.4332 0.0962 0.8301; 0.3270 0.0949 0.5775; 0.4382 0.0948 0.3306; 0.3202 0.0871 0.0719; 0.0844 0.9033 0.9130; 0.1344 0.8949 0.6431; 0.1142 0.8931 0.3879; 0.1665 0.8632 0.1538; 0.1693 0.6602 0.8297; 0.0697 0.6608 0.5845; 0.1792 0.6516 0.3348; 0.0640 0.6504 0.0734; 0.0859 0.3805 0.8724; 0.1404 0.3892 0.6243; 0.1146 0.3908 0.3764; 0.1341 0.3818 0.1244; 0.1792 0.1563 0.8181; 0.0769 0.1536 0.5679; 0.1853 0.1589 0.3195; 0.0633 0.1309 0.0728"}}, "notes_on_the_results": {"doubts": ["In every method the tetragonal cell has distorted with the cell's own period, and only 33 to 40% of the Hf and Zr that could have eight bonds keep them. That can halve its permittivity.", "In every method the monoclinic cell lies 41 to 45% of the way from the pure phase to the tetragonal phase, so its permittivity can be far from an undistorted one's."]}, "run_times": ["one phase's search with PET-MAD, and its r²SCAN+rVV10 relaxations in our DFT code, 3 runs (96 atoms): 246 to 544 s each on 4 vCPUs (AMD EPYC).", "one phase's search with PET-MAD, and its r²SCAN+rVV10 relaxations in our DFT code, 3 runs (96 atoms): 341 to 500 s each on 8 vCPUs (AMD EPYC).", "one phase's r²SCAN+rVV10 relaxations in our DFT code as a clamped film, with starts and steps from PET-MAD, 3 runs (96 atoms): 424 to 847 s each on 8 vCPUs (AMD EPYC).", "r²SCAN+rVV10 relaxations and responses to fields and strains, for 3 phases, in our DFT code (96 atoms): 5,747 s on 16 vCPUs (Intel Xeon).", "the phases relaxed again in r²SCAN, in our DFT code, with steps from PET-MAD (96 atoms): 478 s on 8 vCPUs (AMD EPYC).", "r²SCAN relaxations and responses to fields and strains, for 3 phases, in our DFT code (96 atoms): 1,562 s on 16 vCPUs (AMD EPYC).", "the phases relaxed again in PBEsol, in our DFT code, with steps from PET-MAD (96 atoms): 276 s on 8 vCPUs (AMD EPYC).", "PBEsol relaxations and responses to fields and strains, for 3 phases, in our DFT code (96 atoms): 1,908 s on 16 vCPUs (AMD EPYC).", "the phases relaxed again in LDA, in our DFT code, with steps from PET-MAD (96 atoms): 333 s on 8 vCPUs (AMD EPYC).", "LDA relaxations and responses to fields and strains, for 2 phases, in our DFT code (96 atoms): 693 s on 16 vCPUs (AMD EPYC).", "HSE06 single points in our DFT code, with a search for lower electronic states (96 atoms): 28 s on one H200."]}